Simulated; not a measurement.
{"formula": "Mg3WO6", "space_group": "R-3", "property": "refractive index and optical absorption", "method": {"name": "r²SCAN by independent particles, moved to HSE06's gap, without excitons, local fields, phonons or spin–orbit coupling", "program": "dft", "known_error": "In our tests on 54 crystals with direct gaps over 1.2 eV, it missed the refractive index measured below the gap by 3% on average, while Abbe numbers were about a quarter too high, and absorption near the edge was often only half the measured."}, "notes": ["If p, d or f levels of W form a band edge, spin–orbit coupling mixes them, which can brighten a weak or forbidden transition, though not one that parity forbids.", "The onsets share the error of HSE06's gap. In our tests on 35 oxides of early transition metals to which it gave over 4 eV, HSE06's gap was always wider than the measured one, mostly an edge of absorption, by 1.0 eV on average.", "Coordinates of k are in the reciprocal axes of the conventional cell.", "The remaining notes are on the crystal's structure and ground state.", "In a wide-gap oxide of Ti, V, Nb, Ta, Mo or W, the gap in r²SCAN is typically 0 to 15% below the measured edge of absorption, by our tests.", "With spin–orbit coupling a gap in r²SCAN is usually too narrow, so it needn't be nearer the real one than the gap without."], "values": {"refractive_index_at_long_wavelengths": 1.98, "electronic_permittivity": 3.91, "refractive_index_at_589_nm": 2.03, "refractive_index_at_589_nm_by_polarisation": {"across c": 2.04, "along c": 2.02}, "birefringence_at_long_wavelengths": 0.014, "birefringence_at_589_nm": 0.016, "abbe_number": 26, "onset_of_direct_absorption_at_1_per_μm_eV": 4.92, "onset_above_band_gap_eV": 0.09, "onset_of_direct_absorption_at_10_per_μm_eV": 5.11, "direct_absorption_at_589_nm_per_μm": 0, "efficiency_of_an_ideal_solar_cell_0.5_μm_thick_by_direct_absorption_percent": 0.0}, "structure": {"cell": {"a": 8.62, "c": 10.154}, "sites": [["Mg", "18f", 0.0423, 0.2698, 0.2075], ["W", "3a", 0, 0, 0], ["W", "3b", 0, 0, 0.5], ["O", "18f", 0.0211, 0.1862, 0.8859], ["O", "18f", 0.0248, 0.1978, 0.3974]], "relaxed_in": "r²SCAN", "starting_structure": "a calculated one from the Alexandria database"}, "ground_state": {"method": "r²SCAN", "program": "dft", "energy_above_hull_meV_per_atom": 33, "magnetic_order": "none"}, "notes_on_the_results": {"notes": ["Every transition is moved up by 1.07 eV, which makes the least direct gap 4.91 eV, as in HSE06. The band gap in HSE06 is 4.83 eV, and without phonons nothing is absorbed between the two.", "The transition across r²SCAN's least direct gap, at a point near k = (0, 0, 1.1), is forbidden or nearly so: its Kane energy 2|p|²/m is under 0.01 eV. The first transition at that point whose mean Kane energy is 1 eV or more lies 1.05 eV higher.", "Up to 12 eV, the mean ε₂, smoothed, has peaks of 7.6 at 5.7 eV and 4.0 at 10.9 eV.", "Spin–orbit coupling, which is left out, narrows the band gap by 0.09 eV, but hardly changes the least direct one."]}, "run_times": {"this_property": ["HSE06 single point with band energies (20 atoms, 3×3×3 k-mesh, bands at 5 k-points): 34 s on 16 vCPUs (AMD EPYC).", "r²SCAN single point with independent-particle optics, 2 runs (20 atoms, 81 k-points): 9 s (1 k-point for the optics, 42 empty bands) and 1.7 min (62 empty bands) on 4 vCPUs (AMD EPYC).", "Together these used 17 vCPU-minutes."]}}